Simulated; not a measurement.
{"formula": "Mg2MnO3", "space_group": "P-3m1", "property": "relaxed structure and formation energy", "method": {"name": "r²SCAN+U (U = 1.7 eV on Mn)", "program": "dft", "known_error": "On oxides and halides with a U in our tests, it missed measured formation enthalpies by 0.03 eV per atom and volumes by 1% on average. Its competing phases and elements may have used one too. Put on one zero, their energies agreed within 0.13 meV per atom in nine of ten, but about one magnetic run in fifty ended in another state."}, "notes": ["A learned potential took the relaxation's first steps, and DFT finished it. No distortion of lower symmetry was looked for, except any that an order of spins or orbitals brings, so the crystal may be unstable against one.", "The hull is built from a list of measured and predicted phases of these elements, in the same method. Most of those were relaxed by a learned potential and then loosely by DFT, which in a few left the potential's cell as it was.", "The energies of the metals with a U, and of O₂, F₂ and Cl₂, each have a shift that is fitted to measured formation enthalpies.", "A label such as O1 counts that element's sites, in the structure's order.", "The formation energy is relative to hcp Mg, Mn's fitted energy and O₂'s fitted energy.", "Our list of phases has no other structure of this formula, so none was compared.", "Its gap is called direct or indirect in the zone of the magnetic cell, which is 4 times as large as the crystal's primitive cell and folds its bands.", "In our tests on oxides of divalent Mn or Ni, the gap in r²SCAN with a U was mostly too narrow, by up to 1.8 eV.", "r²SCAN+U can choose the wrong magnetic order, or give one to a crystal that really has none."], "caution": "Some of these results are doubtful; see the notes after them.", "structure": {"cell": {"a": 3.022, "c": 7.479}, "sites": [["Mg", "2d", "1/3", "2/3", 0.3385], ["Mn", "1a", 0, 0, 0], ["O", "1b", 0, 0, 0.5], ["O", "2d", "1/3", "2/3", 0.8196]], "relaxed_in": "r²SCAN+U (U = 1.7 eV on Mn)", "before_relaxation": {"source": "a calculated one from the Open Quantum Materials Database", "space_group": "P-3m1", "cell": {"a": 3.024, "c": 7.441}, "sites": [["Mg", "2d", "1/3", "2/3", 0.3385], ["Mn", "1a", 0, 0, 0], ["O", "1b", 0, 0, 0.5], ["O", "2d", "1/3", "2/3", 0.8191]]}}, "values": {"formation_energy_eV_per_atom": -2.672, "energy_above_hull_meV_per_atom": 15, "band_gap_eV": 3.22, "gap_is_direct": false, "least_direct_gap_eV": 3.28, "density_g_per_cm3": 4.25, "volume_Å3_per_atom": 9.86, "magnetic_order": "antiferromagnetic", "kind_of_order_is_decided_in_this_method": true, "net_moment_μB_per_formula_unit": 0.0, "dimensions_of_bonding": 3, "is_polar": false, "nearest_neighbours_Å": {"Mg–O": 2.11, "Mn–O": 2.21}, "neighbours": {"Mg": "6 O (3 at 2.11 and 3 at 2.12 Å) [MgO₆ octahedron]", "Mn": "6 O at 2.21 Å [MnO₆ octahedron, angles 86 to 94°]", "O1": "6 Mg at 2.12 Å", "O2": "3 Mg at 2.11 Å and 3 Mn at 2.21 Å"}, "shortest_distances_of_other_pairs_Å": {"Mg–Mg": 2.98, "Mn–Mn": 3.02, "Mg–Mn": 3.07}, "lowest_mixture_of_other_formulas": [{"formula": "MgO", "space_group": "Fm-3m", "share_of_atoms": 0.667, "formation_energy_eV_per_atom": -3.047, "structure_is_from": "the Materials Project"}, {"formula": "MnO", "space_group": "Fm-3m", "share_of_atoms": 0.333, "formation_energy_eV_per_atom": -1.97, "structure_is_from": "the Materials Project"}], "energy_above_that_mixture_meV_per_atom": 15}, "notes_on_the_results": {"notes": ["Through its 6 O, Mg shares edges with 9 Mg and 3 Mn, and corners with 3 Mg (Mg–O–Mg 180°) and 3 Mn. Through its 6 O, Mn shares edges with 6 Mg and 6 Mn, and corners with 6 Mg.", "The relaxed crystal is itself among the listed phases, one from OQMD.", "A non-collinear magnetic order, of which none was calculated, is likely to be lower.", "In its magnetic order, a distortion shifts atoms by up to 0.03 Å, which is averaged out in the structure that is given. Before that averaging, Mn has 6 O (2 at 2.19, 2 at 2.20 and 2 at 2.22 Å).", "Occupations of the d shells' natural orbitals, out of 1 for each spin, with U = 1.7 eV on Mn: Mn, majority 1.00 × 4, 0.99 and minority 0.10 × 2, 0.04 × 3."]}, "run_times": {"relaxation_and_ground_state": ["The learned potential PET-OMat, first guess at the structure, which DFT may not use (6 atoms): 7 s on 4 vCPUs (AMD EPYC).", "r²SCAN+U single point, 11 runs (spin-polarised): from 4 s (6 atoms, 147 k-points, light settings) to 14 s (24 atoms, 36 k-points, light settings) on 4 vCPUs (AMD EPYC), summing to 79 s.", "r²SCAN+U single point, 5 runs (spin-polarised): from 8 s (24 atoms, 48 k-points, light settings) to 12 s (12 atoms, 288 k-points) on 16 vCPUs (AMD EPYC), summing to 49 s.", "r²SCAN+U relaxation (6 atoms, 144 k-points, spin-polarised, 6 steps): 9 s on 4 vCPUs (AMD EPYC).", "r²SCAN+U relaxation, 2 runs (spin-polarised): 9 s (12 atoms, 96 k-points, 5 steps) and 12 s (24 atoms, 48 k-points, 6 steps) on 16 vCPUs (AMD EPYC).", "r²SCAN+U single point with band energies, 2 runs (24 atoms, 144 k-points, spin-polarised): 14 s (bands at 15 k-points) and 23 s (bands at 93 k-points) on 16 vCPUs (AMD EPYC).", "Together these used 35 vCPU-minutes."]}}